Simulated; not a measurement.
{"formula": "Sr2CaMg9", "space_group": "R-3m", "property": "Bader charges", "method": {"name": "r²SCAN, with Bader's analysis of the density", "program": "our DFT code", "known_error": "In our tests on over 100 crystals, our DFT code's and VASP's mean charges of an element differed by 0.01 e in the median, and by about 0.3 e at most, in perchlorates, where our DFT code's match a calculation with all the electrons."}, "notes": ["Sites are numbered by element in the order of the structure's list, and are given only where an element's atoms differ by 0.05 e or more.", "A Bader charge is not an oxidation state: in a salt it's usually smaller, and in an alloy it also counts how the atoms share the space.", "Our own script averages the atoms' charges, and gives any maximum of the density on a bond between two like atoms of a non-metal or metalloid to those atoms.", "Electrons between the atoms, as in an electride, count as an atom's unless the density has a maximum there."], "values": {"mean_charges_e": {"Sr": 1.18, "Ca": 1.34, "Mg": -0.41}, "charges_of_unlike_sites_e": {"Mg1": -0.17, "Mg2": -1.3, "Mg3": -0.15}, "mean_basin_volumes_Å3": {"Sr": 24.1, "Ca": 19.1, "Mg": 31.1}}, "structure": {"cell": {"a": 6.296, "c": 30.374}, "sites": [["Sr", "6c", 0, 0, 0.1422], ["Ca", "3a", 0, 0, 0], ["Mg", "3b", 0, 0, 0.5], ["Mg", "6c", 0, 0, 0.3336], ["Mg", "18h", 0.166, 0.834, 0.2518]], "relaxed_in": "r²SCAN", "starting_structure": "a calculated one from the Alexandria database"}, "ground_state": {"method": "r²SCAN", "program": "our DFT code", "energy_above_hull_meV_per_atom": 35, "magnetic_order": "none"}, "run_times": {"this_property": ["Our DFT code, r²SCAN single point with Bader charges (12 atoms, 256 k-points): 27 s on 4 vCPUs (AMD EPYC)."]}}